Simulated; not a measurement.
{"formula": "Fe1.5Cu1.5Sn", "space_group": "P6_3/mmc", "property": "random alloy", "of": {"alloy": "(Fe1-xCux)3Sn", "x": 0.5}, "method": {"name": "r²SCAN on a special quasirandom cell of 64 atoms, at 0 K and without the entropy of mixing", "program": "The DFT code, and icet 4.0 for the arrangement", "known_error": "We have no test on such alloys, and in our tests on eight alloys of two metals, the mixing energy missed the measured or fitted one by 17 meV per atom on average, and by 48 in Cu–Au."}, "notes": ["In our tests on metals, r²SCAN made strong magnets' moments 14% too large on average, and gave moments to many that have no magnetic order, which can also shift a mixing energy.", "The distances are means over each shared site's 12 nearest atoms.", "r²SCAN puts the magnetic metals Cr, Fe and Co too low in energy beside many of their compounds, so one that has been made can seem unstable, most of all where that element is among its competing phases. In our tests, the formation energies of CoSb, Co₂P, Zr₂Co, HfCo₂, FeGe, FeSi and Cr₃Si lay about 0.1 to 0.2 eV per atom above measured ones, but those of Pt's alloys with Cr or Fe (CrPt₃, FePt, FePt₃ and Fe₃Pt) lay about as far below. r²SCAN puts grey tin, the reference for Sn, about 0.1 eV per atom too far below white tin, the metal (against the real difference in Mehl et al., arXiv:2010.07168). So a metal's formation energy can be about 0.1 eV too high for each Sn atom, as our fit to measured intermetallics also finds, with a wide scatter. That changes its energy above the hull only where elemental Sn is a competing phase."], "values": {"mixing_energy_meV_per_atom": 81.2, "interaction_parameter_eV_per_shared_site": 0.433, "formation_energy_eV_per_atom": 0.126, "net_spin_moment_μB_per_atom": 1.03, "mean_sizes_of_spin_moments_in_atomic_spheres_μB": {"Fe": 2.83}, "density_g_per_cm3": 8.7, "volume_Å3_per_atom": 14.22, "volume_above_vegards_law_percent": 0.8, "mean_nearest_neighbour_distances_Å": {"Fe–Fe": 2.63, "Fe–Cu": 2.72, "Fe–Sn": 2.77, "Cu–Cu": 2.68, "Cu–Sn": 2.74}}, "structure": {"cell": {"a": 5.509, "c": 4.327}, "sites": [[{"Fe": 0.5, "Cu": 0.5}, "6h", 0.8449, 0.6898, 0.25], ["Sn", "2c", "1/3", "2/3", 0.25]], "relaxed_in": "r²SCAN", "starting_structure": "one between the relaxed Fe3Sn and Cu3Sn, both begun in the structure of Fe3Sn, which is a measured one from the Crystallography Open Database"}, "ground_state": {"method": "r²SCAN", "program": "dft", "energy_above_hull_meV_per_atom": 126}, "notes_on_the_results": {"notes": ["Among measured and predicted phases the hull is of Cu, Fe and Sn, and lies 45 meV per atom below the end members in this structure, from which the mixing energy is taken.", "The mixing energy takes the end members on their usual meshes, and would be 80.0 meV per atom with them on the cell's own k-points. In our tests on small cells of metals, the k-points left errors of up to 4 meV per atom in the mixing energy.", "The cell's spins were started in the ferromagnetic order that was found for Fe3Sn. No other start was tried, so a lower state may exist, and a real alloy's spins may be disordered. The mixing energy is taken from each end member's own lowest state, which for Cu3Sn has no moments.", "The structure is the supercell's average, in Fe3Sn's symmetry, and the atoms lie up to 0.23 Å from its sites. A learned potential took the relaxation's first steps, and DFT finished it.", "The formation energy is relative to fcc Cu, ferromagnetic bcc Fe and grey Sn."]}, "run_times": {"this_property": ["r²SCAN single point, 8 runs (8 atoms): from 5 s (150 k-points, spin-polarised) to 25 s (441 k-points, spin-polarised, light settings) on 4 vCPUs, summing to 94 s.", "r²SCAN single point, 6 runs (16 atoms, spin-polarised): from 6 s (245 k-points, light settings) to 17 s (216 k-points, light settings) on 16 vCPUs, summing to 70 s.", "r²SCAN relaxation, 4 runs (spin-polarised): from 16 s (8 atoms, 441 k-points, 6 steps) to 62 s (16 atoms, 168 k-points, 6 steps) on 4 vCPUs (Intel Xeon), summing to 2.9 min.", "r²SCAN single point (8 atoms, 441 k-points, spin-polarised, light settings): 50 s on 4 vCPUs (Intel Xeon).", "r²SCAN single point with band energies (8 atoms, 972 k-points, bands at 166 k-points, spin-polarised): 10 s on 16 vCPUs (AMD EPYC).", "r²SCAN single point with density of states (8 atoms, 189 k-points, 1,512-point k-mesh for the density of states, spin-polarised): 22 s on 4 vCPUs (Intel Xeon Platinum 8488C).", "r²SCAN+SOC single point with density of states (8 atoms, 189 k-points, 1,512-point k-mesh for the density of states): 7.7 min on 4 vCPUs (Intel Xeon 6975P-C).", "The learned potential PET-MAD, first guess at the structure, which DFT may not use (8 atoms): 9 s on 4 vCPUs (AMD EPYC).", "r²SCAN single point, 7 runs (8 atoms): from 8 s (441 k-points, light settings) to 57 s (1,000 k-points, spin-polarised) on 4 vCPUs (Intel Xeon), summing to 2.3 min.", "r²SCAN single point (64 atoms, 5×5×5 k-mesh, spin-polarised): 23 min on 16 vCPUs (Intel Xeon).", "r²SCAN relaxation (8 atoms, 441 k-points, 4 steps): 12 s on 4 vCPUs (Intel Xeon).", "r²SCAN relaxation, 2 runs: 8 s (8 atoms, 972 k-points, 4 steps) and 17 min (64 atoms, 4×4×4 k-mesh, spin-polarised, 5 steps) on 16 vCPUs.", "r²SCAN single point with band energies (8 atoms, 441 k-points, bands at 166 k-points): 25 s on 4 vCPUs (Intel Xeon).", "The learned potential PET-OMat, relaxations of the shaken end members, with the choice of their supercell (64 atoms): 20 s on 4 vCPUs (AMD EPYC).", "icet and the learned potential PET-OMat, search for a special quasirandom structure, and its relaxation to start DFT from (64 atoms): 54 s on 4 vCPUs (AMD EPYC).", "r²SCAN relaxation, unconverged (64 atoms, 4×4×4 k-mesh, spin-polarised, 6 steps): 23 min on 16 vCPUs (AMD EPYC).", "Together these used 18 vCPU-hours.", "Of these, the runs added for a random alloy's supercell (methods run: r²SCAN, a learned potential) used 18 vCPU-hours.", "A calculation may also rest on runs that weren't added for it.", "Its runs, timed or not, include those on its pure end members."]}}